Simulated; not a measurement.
{"formula": "C11H14ClNO", "space_group": "P-1", "property": "orbital make-up of the electronic states", "method": {"name": "r²SCAN+rVV10, with Löwdin's projections of the states", "program": "our DFT code", "known_error": "In our tests on 61 crystals, our DFT code and VASP agreed within 0.05 eV on a centre and 1 point on a share nine times in ten, but another choice of orbitals often changes a share by 10 to 60% of itself, and typically moves a centre by 0.1 eV, or by 0.3 for an early metal's d and 0.7 for a metal's p."}, "notes": ["Our DFT code projects the states on free atoms' orbitals, made orthogonal by Löwdin's method, and our own script averages over energy, so counts and shares are approximate.", "A shell's centre is the mean energy of the middle 80% of its filled states, over all its element's atoms, and its marks are the means around their 10% and 90% points. Its count includes its share of the bonds, so a formally empty shell has one too.", "What a shell has below the lowest energy that is counted, as in the 2s bands of N, O and F, is left out, so its count can be short.", "Energies are from the valence-band top, and states are counted down to −12 eV. A shell may have gaps between its marks, so its centre is a mean and needn't be a level. Weight in a distant band can pull a mark far out, and the centre too.", "The shares of the highest filled and the lowest empty state are means over any states that are degenerate with them. Those within 0.3 eV can differ, since a flatter band nearby can outweigh that state.", "The rest of the states lies in shells that aren't named, such as most elements' outer s, or in no orbital, as between the atoms.", "The remaining notes are on the crystal's structure and ground state.", "In a crystal of molecules, the gap in r²SCAN+rVV10 was typically 35 to 45% narrower than by G₀W₀ in our tests."], "values": {"filled_shells": {"C 2p": {"electrons_per_atom": 2.8, "centre_eV": -4.4, "lower_mark_eV": -8.7, "upper_mark_eV": -1.2}, "H 1s": {"electrons_per_atom": 0.7, "centre_eV": -4.89, "lower_mark_eV": -9.6, "upper_mark_eV": -2.0}, "O 2p": {"electrons_per_atom": 4.7, "centre_eV": -2.4, "lower_mark_eV": -6.1, "upper_mark_eV": -0.2}, "N 2p": {"electrons_per_atom": 3.8, "centre_eV": -4.86, "lower_mark_eV": -9.7, "upper_mark_eV": -0.2}, "Cl 3p": {"electrons_per_atom": 5.1, "centre_eV": -2.95, "lower_mark_eV": -6.3, "upper_mark_eV": -1.2}}, "shares_within_0.3_eV_of_the_valence_band_top_percent": {"O 2p": 34, "C 2p": 32, "N 2p": 23, "Cl 3p": 6, "H 1s": 4, "the rest": 2}, "shares_within_0.3_eV_of_the_conduction_band_bottom_percent": {"C 2p": 78, "O 2p": 8, "N 2p": 5, "Cl 3p": 2, "H 1s": 1, "the rest": 5}, "shares_of_the_highest_filled_state_percent": {"C 2p": 52, "N 2p": 27, "Cl 3p": 13, "H 1s": 4, "O 2p": 3, "the rest": 1}, "shares_of_the_lowest_empty_state_percent": {"C 2p": 78, "O 2p": 8, "N 2p": 5, "Cl 3p": 3, "H 1s": 1, "the rest": 5}}, "structure": {"cell": {"a": 5.139, "b": 7.641, "c": 13.125, "alpha": 90.07, "beta": 85.11, "gamma": 77.01}, "sites": [["C", "2i", 0.0128, 0.3815, 0.2464], ["C", "2i", 0.0234, 0.1181, 0.7152], ["C", "2i", 0.1131, 0.2609, 0.4411], ["C", "2i", 0.1376, 0.6347, 0.5771], ["C", "2i", 0.177, 0.8831, 0.104], ["C", "2i", 0.1882, 0.5722, 0.6744], ["C", "2i", 0.1825, 0.2006, 0.5454], ["C", "2i", 0.2257, 0.8181, 0.2119], ["C", "2i", 0.2641, 0.2772, 0.2626], ["C", "2i", 0.3129, 0.2186, 0.3605], ["C", "2i", 0.4073, 0.8011, 0.0256], ["H", "2i", -0.007, 0.849, 0.0821], ["H", "2i", 0.088, 0.9712, 0.7179], ["H", "2i", 0.1408, 0.0301, 0.1035], ["H", "2i", 0.2021, 0.8247, 0.4141], ["H", "2i", 0.1875, 0.1739, 0.7386], ["H", "2i", 0.2942, 0.5987, 0.5151], ["H", "2i", 0.283, 0.671, 0.2113], ["H", "2i", 0.3801, 0.4871, 0.6881], ["H", "2i", 0.3684, 0.8528, 0.9495], ["H", "2i", 0.3929, 0.8664, 0.2393], ["H", "2i", 0.4181, 0.244, 0.1996], ["H", "2i", 0.4045, 0.169, 0.9551], ["H", "2i", 0.436, 0.6551, 0.0216], ["H", "2i", 0.5059, 0.137, 0.3758], ["O", "2i", 0.4152, 0.1809, 0.5695], ["N", "2i", 0.0194, 0.8272, 0.3892], ["Cl", "2i", 0.0532, 0.5444, 0.8758]], "relaxed_in": "r²SCAN+rVV10", "starting_structure": "a measured one from the Crystallography Open Database"}, "ground_state": {"method": "r²SCAN+rVV10", "program": "our DFT code", "energy_above_hull_meV_per_atom": 166, "magnetic_order": "none"}, "notes_on_the_results": {"notes": ["The remaining notes are on the crystal's structure and ground state.", "Its volume ends 5% smaller than in the measured structure from which it began. The calculation leaves out thermal and zero-point expansion."]}, "run_times": {"this_property": ["Our DFT code, r²SCAN+rVV10 single point with density of states (56 atoms, 60 k-points, 440-point k-mesh for the density of states): 2.8 min on 16 vCPUs (Intel Xeon)."]}}